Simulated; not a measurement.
{"formula": "Sr2PdZnGa2", "space_group": "Ibam", "property": "orbital make-up of the electronic states", "method": {"name": "r²SCAN, with Löwdin's projections of the states", "program": "our DFT code", "known_error": "In our tests on 61 crystals, our DFT code and VASP agreed within 0.05 eV on a centre and 1 point on a share nine times in ten, but another choice of orbitals often changes a share by 10 to 60% of itself, and typically moves a centre by 0.1 eV, or by 0.3 for an early metal's d and 0.7 for a metal's p."}, "notes": ["Our DFT code projects the states on free atoms' orbitals, made orthogonal by Löwdin's method, and our own script averages over energy, so counts and shares are approximate.", "A shell's centre is the mean energy of the middle 80% of its filled states, over all its element's atoms, and its marks are the means around their 10% and 90% points. Its count includes its share of the bonds, so a formally empty shell has one too.", "In our tests against measurement (in arXiv:1505.05245 and arXiv:2007.11150), r²SCAN put the d states of Zn and Cd 1.6 to 3.2 eV too high.", "Energies are from the Fermi level, and states are counted down to −12 eV, or −17 for Zn 3d, Ga 4s and Ga 4p. A shell may have gaps between its marks, so its centre is a mean and needn't be a level. Weight in a distant band can pull a mark far out, and the centre too.", "Densities of states are of both spins, and are converged to about 5%, except beside narrow peaks and in dips. Those at the Fermi level are averaged over about 0.1 eV, so beside a steep edge they take in its tail.", "The rest of the states lies in shells that aren't named, such as most elements' outer s, or in no orbital, as between the atoms. Most metals' empty p shells aren't projected on, so their neighbours' counts and shares take in part of that weight.", "The empty d shell of Sr is projected on for the shares, and not for the counts.", "The d shell of Sr is wide enough to take in part of the neighbours' states, so its weight at the Fermi level can be too high."], "structure": {"cell": {"a": 6.32, "b": 14.581, "c": 6.368}, "sites": [["Sr", "8j", 0.2485, 0.3399, 0], ["Pd", "4a", 0, 0, 0.25], ["Zn", "4b", 0.5, 0, 0.25], ["Ga", "8j", 0.247, 0.091, 0]], "relaxed_in": "r²SCAN", "starting_structure": "a calculated one from the Alexandria database"}, "values": {"filled_shells": {"Pd 4d": {"electrons_per_atom": 9.4, "centre_eV": -3.13, "lower_mark_eV": -4.4, "upper_mark_eV": -1.9}, "Zn 3d": {"electrons_per_atom": 10.0, "centre_eV": -7.38, "lower_mark_eV": -7.7, "upper_mark_eV": -7.0}, "Ga 4s": {"electrons_per_atom": 1.5, "centre_eV": -6.1, "lower_mark_eV": -8.0, "upper_mark_eV": -2.0}, "Ga 4p": {"electrons_per_atom": 3.0, "centre_eV": -1.85, "lower_mark_eV": -4.6, "upper_mark_eV": -0.2}}, "states_at_the_fermi_level_per_eV_per_atom": 0.62, "mean_states_per_eV_per_atom_in_ranges_from_the_fermi_level": {"−1.5 to 0 eV": 0.49, "−0.3 to 0 eV": 0.71, "0 to 0.3 eV": 0.47, "0 to 1.5 eV": 0.49}, "shares_at_the_fermi_level_percent": {"Ga 4p": 45, "Sr 4d": 35, "Pd 4d": 9, "Ga 4s": 2, "the rest": 9}, "states_at_the_fermi_level_per_eV_per_atom_of_its_element": {"Sr 4d": 0.64, "Pd 4d": 0.34, "Zn 3d": 0.016, "Ga 4s": 0.031, "Ga 4p": 0.83}}, "ground_state": {"method": "r²SCAN", "program": "our DFT code", "energy_above_hull_meV_per_atom": 63, "magnetic_order": "none"}, "notes_on_the_results": {"notes": ["Within 1.5 eV of the Fermi level the density of states, per eV and atom and averaged over about 0.1 eV, is highest (0.74) at −0.25 eV. Within 1.5 eV of the Fermi level it is lowest (0.29) at −1.00 eV."]}, "run_times": {"this_property": ["Our DFT code, r²SCAN single point with density of states, 2 runs (12 atoms, 6×6×6 k-mesh, 12×12×12 k-mesh for the density of states): 50 to 56 s each on 16 vCPUs (AMD EPYC).", "Of these, the runs added for the analysis of the shells (methods run: r²SCAN) used 15 vCPU-minutes.", "Of these, the runs added for the analysis of the Fermi level (methods run: r²SCAN) used 13 vCPU-minutes.", "A calculation may also rest on runs that weren't added for it."]}}